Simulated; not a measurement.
{"formula": "Bi2MgO5", "space_group": "P2_1/c", "property": "Bader charges", "method": {"name": "r²SCAN, with Bader's analysis of the density", "program": "our DFT code", "known_error": "In our tests on over 100 crystals, our DFT code's and VASP's mean charges of an element differed by 0.01 e in the median, and by about 0.3 e at most, in perchlorates, where our DFT code's match a calculation with all the electrons."}, "notes": ["Sites are numbered by element in the order of the structure's list, and are given only where an element's atoms differ by 0.05 e or more.", "A Bader charge is not an oxidation state: in a salt it's usually smaller, and in an alloy it also counts how the atoms share the space.", "Our own script averages the atoms' charges, and gives any maximum of the density on a bond between two like atoms of a non-metal or metalloid to those atoms.", "The values leave out spin–orbit coupling.", "The remaining notes are on the crystal's structure and ground state.", "The gap in r²SCAN is typically 20 to 30% too narrow, by our tests."], "caution": "The crystal's structure or ground state is in some doubt; see the notes after the results.", "structure": {"cell": {"a": 5.355, "b": 11.277, "c": 8.261, "beta": 110.1}, "sites": [["Bi", "4e", 0.0388, 0.1382, 0.1122], ["Bi", "4e", 0.2299, 0.5864, 0.9639], ["Mg", "4e", 0.4158, 0.0936, 0.8558], ["O", "4e", -0.0151, 0.5795, 0.1239], ["O", "4e", 0.0473, 0.1652, 0.745], ["O", "4e", 0.253, -0.0108, 0.9885], ["O", "4e", 0.3524, 0.7414, 0.5371], ["O", "4e", 0.4906, 0.5181, 0.8388]], "relaxed_in": "r²SCAN", "starting_structure": "a calculated one from the Alexandria database"}, "values": {"mean_charges_e": {"Bi": 2.26, "Mg": 1.76, "O": -1.25}, "charges_of_unlike_sites_e": {"Bi1": 1.95, "Bi2": 2.56, "O1": -1.17, "O2": -1.25, "O3": -1.39, "O4": -1.24, "O5": -1.22}, "mean_basin_volumes_Å3": {"Bi": 17.1, "Mg": 5.0, "O": 15.6}}, "ground_state": {"method": "r²SCAN", "program": "our DFT code", "energy_above_hull_meV_per_atom": 97, "magnetic_order": "none"}, "notes_on_the_results": {"notes": ["The remaining notes are on the crystal's structure and ground state.", "Another structure of this formula, one from the Materials Project in space group Pbca, lies 63 meV per atom below the crystal."]}, "run_times": {"this_property": ["Our DFT code, r²SCAN single point with Bader charges (32 atoms, 108 k-points): 23 s on 16 vCPUs (AMD EPYC)."]}}